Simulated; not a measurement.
{"formula": "ZrO2", "crystal": "monoclinic ZrO2", "space_group": "P2_1/c", "property": "how much a point defect lowers the lattice thermal conductivity", "of": {"defect": "C on Zr's site", "site": "4e (0.2237, 0.0419, 0.2903)", "charge": 0, "unpaired_electrons": 0, "guest's_distance_from_that_site_in_r²SCAN_Å": 1.32, "masses_amu": {"C": 12.0, "Zr": 91.2}, "1e20_per_cm3_as_percent_of_the_atoms": 0.12}, "series": ["Defects on Zr's site in monoclinic ZrO2, at a charge of 0, as scatterers of heat", "C on Zr's site in monoclinic ZrO2, at each charge, as a scatterer of heat", "C on Zr's site in different crystals, at a charge of 0, as a scatterer of heat"], "method": {"programs": "VASP 6.6.1 for the forces, phono3py 4.13 for three-phonon scattering and the Boltzmann equation, FourPhonon 1.3 for four-phonon scattering, and our own scripts for the sum over the three lowest branches, isotope scattering (by Tamura's formula), relaxations, force constants and T-matrix", "steps": ["The defect's spin and starting structure were taken from a separate search of ours in VASP, among several structures.", "It was relaxed in r²SCAN in supercells of 72 and 144 sites, and from r²SCAN's structure in HSE06 and in PBEsol in 72, each at that method's own lattice constants. Its distances and stretching constants are given for the large supercell in r²SCAN, and for the small one in the other two.", "In each of those, force constants were calculated for the guest and its first neighbours, and for any far-moved or spin-bearing atoms and their neighbours, by moves of ±0.02 Å, with symmetry used for equivalent atoms. In r²SCAN's small supercell that was done for the nearest 18 atoms, out to about the second neighbours, and every method takes the outer ones' part from there. HSE06 and PBEsol take the change from the small supercell to the large one from r²SCAN. Further out, to about 9 Å, the change in the force constants comes from the defect's strain and the pure crystal's third-order constants.", "Each phonon's rate of scattering is the T-matrix's, which holds to all orders for one defect in an endless crystal (after Mingo and others, 2010). It's averaged over the defect's orientations, multiplied by the concentration, and added to the phonon's other rates. A rate that is given for a frequency is a weighted mean over the phonons within about 12% of it, each scaled to it as the fourth power (or within about 20% and as the square, for the pure crystal's). So near a sharp resonance it can be far from the rate at that very frequency. Mass and bonds interfere, so their separate parts don't add up to the whole. A resonance here is a frequency at which one scattering channel's phase shift rises through an odd multiple of π/2, where that channel scatters as strongly as it can. It may be sharp or very broad, and is counted only if the shift goes on by at least 0.1π before it falls back. The shifts are found with the crystal's spectrum smoothed over about 0.2% of its highest frequency, so a resonance that needs a sharper feature of that spectrum, such as a flat band's edge, isn't counted. In 200 tests on coarser grids of frequencies and wavevectors, 96% gave the same result within 3%. In the others the lowest resonance moved by up to 60%, or was found on only one grid.", "The pure crystal was relaxed in each method, at 0 K and with no thermal expansion. HSE06's was relaxed in r²SCAN with the hybrid's change in the forces and stress added, as found in a supercell of 72 atoms.", "Its harmonic force constants come from moving each atom by ±0.02 Å, in r²SCAN in a supercell of 144 atoms. HSE06's and PBEsol's are those, plus the method's own difference from r²SCAN in 72 atoms. Each supercell has one k-point, away from Γ, and a cutoff of 420 eV. The dipoles' long-range part has VASP's Born charges in PBEsol, and the electronic permittivity in r²SCAN from our DFT code. It's multiplied by 1.04 in HSE06 and 0.92 in PBEsol, as fitted to their distant force constants.", "Its third- and fourth-order constants were fitted to the forces in small, randomly shaken supercells, in r²SCAN and in PBEsol. HSE06 has no fit of its own. It takes r²SCAN's, with the third order multiplied by 1.03, the ratio of the two methods' cubic forces in one shaken supercell.", "The conductivity is the lattice's alone, with three-phonon, four-phonon and natural isotope scattering, and is a mean over directions unless one is named. Relaxation times were summed over a mesh of 2,197 wavevectors, except in the three lowest branches, which our own script summed over 6,000 distinct ones that crowd towards Γ. There the three- and four-phonon rates are interpolated, with the three-phonon ones near Γ calculated on meshes two and four times as fine. For longer waves than were calculated, both are taken to fall as the square of the frequency. What the full solution of the Boltzmann equation adds to the relaxation times' result was taken from a mesh of 125 wavevectors, and the tunnelling between branches was added."], "known_error": "This method missed our pass mark against measurements at 300 K. For 11 impurities that give few free carriers, r²SCAN's added thermal resistivity is typically off by a factor of 1.6, either way, where the mark was 1.5. The worst three are off by 2.5 to 3, and the conductivity itself typically by 22%. Of 21 pairs of their samples that differ clearly, 15 are in the right order. A twelfth impurity gave no result. No oxide is in that check. The change in the force constants is cut off beyond the nearest atoms, in every method alike. Against r²SCAN's own forces for a frozen sound wave, on ten dopants, that put the bonds' part of the scattering off by about 10% in the middle of the acoustic band, and by a typical factor of 1.5 (2.7 at worst) at the lowest frequencies tested, either way. Against published calculations of 12 defects, r²SCAN's added resistivity is within 40% for nine. For three shallow dopants it's about two to four times smaller than theirs, which we haven't explained."}, "results": {"r²SCAN": {"mean_conductivity_at_300_K_W_per_m_K": {"pure": 10.9, "1e17 per cm³": 10.9, "1e18 per cm³": 10.8, "1e19 per cm³": 10.5, "1e20 per cm³": 8.23, "1e21 per cm³": 4.12}, "defects_per_cm3_that_lower_it_by": {"a tenth": 3e+19, "half": 4.5e+20}, "with_1e20_defects_per_cm3": {"fall_at_300_K_percent": 24, "added_thermal_resistivity_at_300_K_m_K_per_kW": 30, "conductivity_at_300_K_with_part_of_the_scattering_W_per_m_K": {"the change of mass alone": 10.5, "the change of the bonds alone": 7.92}, "other_conductivities_W_per_m_K": {"along a, at 300 K": {"pure": 10.6, "with_defects": 8.05}, "along b, at 300 K": {"pure": 12.6, "with_defects": 9.38}, "across a and b, at 300 K": {"pure": 9.39, "with_defects": 7.25}, "at 200 K": {"pure": 17.6, "with_defects": 11.3}, "at 400 K": {"pure": 8.03, "with_defects": 6.58}, "at 600 K": {"pure": 5.47, "with_defects": 4.85}, "with boundaries that limit free paths to 20 nm, at 300 K": {"pure": 5.2, "with_defects": 4.2}, "with boundaries that limit free paths to 100 nm, at 300 K": {"pure": 7.6, "with_defects": 5.72}, "with boundaries that limit free paths to 1000 nm, at 300 K": {"pure": 9.68, "with_defects": 7.17}}, "below_which_half_of_the_heat_is_carried_by_relaxation_times_at_300_K": {"frequency_THz": {"pure": 2.9}, "free_path_nm": {"pure": 27}}, "mean_scattering_rates_of_phonons_at_300_K_per_ns": {"1.5 THz": {"by_the_defects": 8.5, "by_their_mass_alone": 0.34, "by_their_bonds_alone": 9.6, "in_the_pure_crystal": 55}, "2 THz": {"by_the_defects": 28, "by_their_mass_alone": 1.0, "by_their_bonds_alone": 38, "in_the_pure_crystal": 85}, "3 THz": {"by_the_defects": 130, "by_their_mass_alone": 5.3, "by_their_bonds_alone": 180, "in_the_pure_crystal": 170}, "4 THz": {"by_the_defects": 170, "by_their_mass_alone": 15, "by_their_bonds_alone": 180, "in_the_pure_crystal": 270}, "6 THz": {"by_the_defects": 220, "by_their_mass_alone": 65, "by_their_bonds_alone": 200, "in_the_pure_crystal": 480}, "8 THz": {"by_the_defects": 220, "by_their_mass_alone": 59, "by_their_bonds_alone": 230, "in_the_pure_crystal": 680}}}, "lowest_resonance": {"frequency_THz": 5.5}, "the_guest's_neighbours": [{"to": "2 O", "distance_Å": 1.28, "stretching_constant_eV_per_Å2": 36.8}, {"to": "1 O", "distance_Å": 1.31, "stretching_constant_eV_per_Å2": 29.0}, {"to": "1 O", "distance_Å": 2.58, "stretching_constant_eV_per_Å2": -0.2}, {"to": "1 Zr", "distance_Å": 2.6, "stretching_constant_eV_per_Å2": 7.7}, {"to": "1 O", "distance_Å": 3.12, "stretching_constant_eV_per_Å2": -0.9}, {"to": "1 O", "distance_Å": 3.28, "stretching_constant_eV_per_Å2": -0.9}, {"to": "1 O", "distance_Å": 3.33, "stretching_constant_eV_per_Å2": -0.6}, {"to": "1 O", "distance_Å": 3.36, "stretching_constant_eV_per_Å2": -0.6}], "Zr's_neighbours_in_the_pure_crystal": [{"to": "1 O", "distance_Å": 2.06, "stretching_constant_eV_per_Å2": 6.4}, {"to": "1 O", "distance_Å": 2.07, "stretching_constant_eV_per_Å2": 5.7}, {"to": "1 O", "distance_Å": 2.15, "stretching_constant_eV_per_Å2": 3.5}, {"to": "2 O", "distance_Å": 2.17, "stretching_constant_eV_per_Å2": 3.2}, {"to": "1 O", "distance_Å": 2.26, "stretching_constant_eV_per_Å2": 1.2}, {"to": "1 O", "distance_Å": 2.26, "stretching_constant_eV_per_Å2": -0.1}], "principal_stiffnesses_against_moving_that_atom_alone_eV_per_Å2": {"C": [23.6, 62.1, 77.1], "Zr in the pure crystal": [21.6, 22.9, 23.0]}}, "HSE06": {"mean_conductivity_at_300_K_W_per_m_K": {"pure": 10.7, "1e17 per cm³": 10.7, "1e18 per cm³": 10.7, "1e19 per cm³": 10.3, "1e20 per cm³": 8.18, "1e21 per cm³": 4.16}, "defects_per_cm3_that_lower_it_by": {"a tenth": 3.1e+19, "half": 4.8e+20}, "with_1e20_defects_per_cm3": {"fall_at_300_K_percent": 24, "added_thermal_resistivity_at_300_K_m_K_per_kW": 29, "conductivity_at_300_K_with_part_of_the_scattering_W_per_m_K": {"the change of mass alone": 10.3, "the change of the bonds alone": 7.88}, "other_conductivities_W_per_m_K": {"along a, at 300 K": {"pure": 10.7, "with_defects": 8.16}, "along b, at 300 K": {"pure": 12.0, "with_defects": 9.01}, "across a and b, at 300 K": {"pure": 9.44, "with_defects": 7.37}, "at 200 K": {"pure": 17.5, "with_defects": 11.4}, "at 400 K": {"pure": 7.95, "with_defects": 6.56}, "at 600 K": {"pure": 5.42, "with_defects": 4.82}, "with boundaries that limit free paths to 20 nm, at 300 K": {"pure": 5.15, "with_defects": 4.18}, "with boundaries that limit free paths to 100 nm, at 300 K": {"pure": 7.5, "with_defects": 5.68}, "with boundaries that limit free paths to 1000 nm, at 300 K": {"pure": 9.53, "with_defects": 7.13}}, "below_which_half_of_the_heat_is_carried_by_relaxation_times_at_300_K": {"frequency_THz": {"pure": 2.9}, "free_path_nm": {"pure": 27}}, "mean_scattering_rates_of_phonons_at_300_K_per_ns": {"1.5 THz": {"by_the_defects": 8.1, "by_their_mass_alone": 0.32, "by_their_bonds_alone": 9.0, "in_the_pure_crystal": 54}, "2 THz": {"by_the_defects": 27, "by_their_mass_alone": 0.96, "by_their_bonds_alone": 35, "in_the_pure_crystal": 86}, "3 THz": {"by_the_defects": 120, "by_their_mass_alone": 5.0, "by_their_bonds_alone": 180, "in_the_pure_crystal": 170}, "4 THz": {"by_the_defects": 170, "by_their_mass_alone": 15, "by_their_bonds_alone": 180, "in_the_pure_crystal": 280}, "6 THz": {"by_the_defects": 220, "by_their_mass_alone": 66, "by_their_bonds_alone": 200, "in_the_pure_crystal": 490}, "8 THz": {"by_the_defects": 220, "by_their_mass_alone": 54, "by_their_bonds_alone": 230, "in_the_pure_crystal": 690}}}, "lowest_resonance": {"frequency_THz": 5.6}, "the_guest's_neighbours": [{"to": "2 O", "distance_Å": 1.27, "stretching_constant_eV_per_Å2": 40.0}, {"to": "1 O", "distance_Å": 1.31, "stretching_constant_eV_per_Å2": 31.6}, {"to": "1 O", "distance_Å": 2.57, "stretching_constant_eV_per_Å2": -0.4}, {"to": "1 Zr", "distance_Å": 2.59, "stretching_constant_eV_per_Å2": 8.1}, {"to": "1 O", "distance_Å": 3.13, "stretching_constant_eV_per_Å2": -1.0}, {"to": "1 O", "distance_Å": 3.29, "stretching_constant_eV_per_Å2": -1.0}, {"to": "1 O", "distance_Å": 3.35, "stretching_constant_eV_per_Å2": -0.6}, {"to": "1 O", "distance_Å": 3.39, "stretching_constant_eV_per_Å2": -0.6}], "Zr's_neighbours_in_the_pure_crystal": [{"to": "1 O", "distance_Å": 2.05, "stretching_constant_eV_per_Å2": 6.2}, {"to": "1 O", "distance_Å": 2.06, "stretching_constant_eV_per_Å2": 5.4}, {"to": "3 O", "distance_Å": 2.15, "stretching_constant_eV_per_Å2": 3.3}, {"to": "1 O", "distance_Å": 2.25, "stretching_constant_eV_per_Å2": 1.0}, {"to": "1 O", "distance_Å": 2.26, "stretching_constant_eV_per_Å2": -0.5}], "principal_stiffnesses_against_moving_that_atom_alone_eV_per_Å2": {"C": [25.2, 67.0, 82.4], "Zr in the pure crystal": [22.1, 23.4, 23.7]}}, "PBEsol": {"mean_conductivity_at_300_K_W_per_m_K": {"pure": 10.8, "1e17 per cm³": 10.8, "1e18 per cm³": 10.8, "1e19 per cm³": 10.4, "1e20 per cm³": 8.24, "1e21 per cm³": 4.14}, "defects_per_cm3_that_lower_it_by": {"a tenth": 3.1e+19, "half": 4.6e+20}, "with_1e20_defects_per_cm3": {"fall_at_300_K_percent": 24, "added_thermal_resistivity_at_300_K_m_K_per_kW": 29, "conductivity_at_300_K_with_part_of_the_scattering_W_per_m_K": {"the change of mass alone": 10.5, "the change of the bonds alone": 7.94}, "other_conductivities_W_per_m_K": {"along a, at 300 K": {"pure": 10.4, "with_defects": 7.97}, "along b, at 300 K": {"pure": 12.8, "with_defects": 9.54}, "across a and b, at 300 K": {"pure": 9.34, "with_defects": 7.2}, "at 200 K": {"pure": 17.9, "with_defects": 11.5}, "at 400 K": {"pure": 7.98, "with_defects": 6.57}, "at 600 K": {"pure": 5.42, "with_defects": 4.81}, "with boundaries that limit free paths to 20 nm, at 300 K": {"pure": 5.16, "with_defects": 4.17}, "with boundaries that limit free paths to 100 nm, at 300 K": {"pure": 7.55, "with_defects": 5.69}, "with boundaries that limit free paths to 1000 nm, at 300 K": {"pure": 9.64, "with_defects": 7.17}}, "below_which_half_of_the_heat_is_carried_by_relaxation_times_at_300_K": {"frequency_THz": {"pure": 2.8}, "free_path_nm": {"pure": 28}}, "mean_scattering_rates_of_phonons_at_300_K_per_ns": {"1.5 THz": {"by_the_defects": 8.8, "by_their_mass_alone": 0.35, "by_their_bonds_alone": 10, "in_the_pure_crystal": 55}, "2 THz": {"by_the_defects": 29, "by_their_mass_alone": 1.0, "by_their_bonds_alone": 40, "in_the_pure_crystal": 86}, "3 THz": {"by_the_defects": 130, "by_their_mass_alone": 5.6, "by_their_bonds_alone": 170, "in_the_pure_crystal": 170}, "4 THz": {"by_the_defects": 160, "by_their_mass_alone": 15, "by_their_bonds_alone": 180, "in_the_pure_crystal": 270}, "6 THz": {"by_the_defects": 220, "by_their_mass_alone": 62, "by_their_bonds_alone": 200, "in_the_pure_crystal": 480}, "8 THz": {"by_the_defects": 210, "by_their_mass_alone": 61, "by_their_bonds_alone": 220, "in_the_pure_crystal": 710}}}, "lowest_resonance": {"frequency_THz": 5.5}, "the_guest's_neighbours": [{"to": "2 O", "distance_Å": 1.28, "stretching_constant_eV_per_Å2": 36.6}, {"to": "1 O", "distance_Å": 1.31, "stretching_constant_eV_per_Å2": 29.0}, {"to": "1 O", "distance_Å": 2.55, "stretching_constant_eV_per_Å2": -0.3}, {"to": "1 Zr", "distance_Å": 2.59, "stretching_constant_eV_per_Å2": 7.5}, {"to": "1 O", "distance_Å": 3.12, "stretching_constant_eV_per_Å2": -0.9}, {"to": "1 O", "distance_Å": 3.26, "stretching_constant_eV_per_Å2": -0.9}, {"to": "1 O", "distance_Å": 3.32, "stretching_constant_eV_per_Å2": -0.6}, {"to": "1 O", "distance_Å": 3.35, "stretching_constant_eV_per_Å2": -0.5}], "Zr's_neighbours_in_the_pure_crystal": [{"to": "1 O", "distance_Å": 2.05, "stretching_constant_eV_per_Å2": 6.1}, {"to": "1 O", "distance_Å": 2.06, "stretching_constant_eV_per_Å2": 5.7}, {"to": "1 O", "distance_Å": 2.15, "stretching_constant_eV_per_Å2": 3.6}, {"to": "1 O", "distance_Å": 2.15, "stretching_constant_eV_per_Å2": 3.3}, {"to": "1 O", "distance_Å": 2.17, "stretching_constant_eV_per_Å2": 3.3}, {"to": "1 O", "distance_Å": 2.23, "stretching_constant_eV_per_Å2": 1.7}, {"to": "1 O", "distance_Å": 2.25, "stretching_constant_eV_per_Å2": 0.0}], "principal_stiffnesses_against_moving_that_atom_alone_eV_per_Å2": {"C": [21.6, 61.0, 75.1], "Zr in the pure crystal": [21.0, 22.5, 22.7]}}}, "agreement": "At 300 K, 1e20 of these defects per cm³ lower the mean conductivity by 24% in r²SCAN, 24% in HSE06 and 24% in PBEsol. So the methods agree closely on the added resistivity, whose largest value is 1.02 times the smallest. Beside that of the Zr that it replaces, the guest's mean stiffness is 141% higher in r²SCAN, 152% higher in HSE06 and 138% higher in PBEsol. In every method the change of the bonds alone scatters more than that of mass. The lowest resonance is at 5.5 THz in r²SCAN, 5.6 THz in HSE06 and 5.5 THz in PBEsol.", "structure": {"host": {"cell_in_Å": {"r²SCAN": {"a": 5.153, "b": 5.229, "c": 5.327, "β": 99.356}, "HSE06": {"a": 5.146, "b": 5.204, "c": 5.318, "β": 99.431}, "PBEsol": {"a": 5.128, "b": 5.215, "c": 5.293, "β": 99.557}}, "sites_in_r²SCAN": [["Zr", "4e", 0.2237, 0.0419, 0.2903], ["O", "4e", 0.0506, 0.7425, 0.5215], ["O", "4e", 0.4302, 0.1654, 0.6567]], "starting_structure": "a measured one from the Crystallography Open Database"}, "the_guest's_place_in_r²SCAN_as_fractions_of_the_cell": [0.466, 0.126, 0.354], "nearby_atoms_in_r²SCAN_in_Å_from_the_guest_with_x_along_a_and_y_in_the_plane_of_a_and_b": [["C", 0.0, 0.0, 0.0], ["O", -0.01, 0.91, -0.9], ["O", 0.52, -1.16, -0.15], ["O", -0.32, 0.3, 1.23], ["O", 2.39, 0.71, 0.66], ["Zr", 1.41, -0.92, 1.99], ["Zr", 1.83, 2.25, -0.75], ["O", -2.9, 0.81, 0.82], ["O", -2.42, 0.74, -2.1], ["O", -2.4, -2.1, 0.94], ["O", -1.93, -2.02, -1.87], ["Zr", -1.72, 1.78, 2.29], ["O", 0.1, -2.33, 2.54], ["O", 2.81, 0.63, -1.97], ["O", 2.76, -2.02, 0.86]]}, "notes": {"on all the methods": ["These values are for this defect alone, spread at random, with no clusters or precipitates. The higher concentrations may be far more than the crystal can dissolve.", "In r²SCAN the guest has moved 1.3 Å off the site of the Zr that it replaces, so it isn't a plain substitution, and is more like an interstitial beside a vacancy.", "Spin–orbit coupling is left out.", "In r²SCAN, the added resistivity at 1e20 per cm³ changes by 1.3% without the finest mesh of wavevectors, by relaxation times, and by 4.3% if the second neighbours' own force constants come from the strain alone.", "One of the pure crystal's shear moduli can be found from its long waves in two ways, which elasticity requires to agree. As speeds of sound, they differ by 9% in r²SCAN, probably from errors in the supercell's most distant force constants. ", "The fit of r²SCAN's third-order constants leaves 11% of the cubic forces unexplained, against 3 to 6% in most of our crystals, so the pure crystal's scattering is less sure.", "The pure crystal's own force constants and scattering rates were calculated once beforehand, in 842 core-hours, which the runs below leave out."]}, "run_times": ["r²SCAN relaxation in VASP, 2 runs (72 atoms): 365 to 1,522 s each on 16 vCPUs (Intel Xeon).", "r²SCAN force constants in VASP, 4 runs (72 atoms): 1,602 to 3,011 s each on 16 vCPUs (AMD EPYC, Intel Xeon).", "the change in the force constants, and the supercell's stability, 4 runs: 1 to 2 s each on 4 vCPUs (AMD EPYC, Intel Xeon).", "r²SCAN relaxation in VASP (144 atoms): 1,253 s on 32 vCPUs (Intel Xeon).", "r²SCAN force constants in VASP, 12 runs (144 atoms): 921 to 3,400 s each on 32 vCPUs (AMD EPYC, Intel Xeon).", "the T-matrix, and the Boltzmann equation in phono3py, 3 runs: 171 to 204 s each on 16 vCPUs (AMD EPYC).", "the scattering's phase shifts, for any resonances, 3 runs: 67 to 84 s each on 16 vCPUs (AMD EPYC).", "HSE06 relaxation in VASP (72 atoms): 1,051 s on 32 vCPUs (Intel Xeon).", "HSE06 force constants in VASP, 6 runs (72 atoms): 2,085 to 2,938 s each on 32 vCPUs (AMD EPYC, Intel Xeon).", "PBEsol relaxation in VASP (72 atoms): 283 s on 16 vCPUs (AMD EPYC).", "PBEsol force constants in VASP (72 atoms): 2,313 s on 16 vCPUs (Intel Xeon)."]}